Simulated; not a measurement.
{"material": "HfO2 with Sr on 6.25% of the cation sites and compensating vacancies on 3.12% of the O sites, with the dopants in quasi-random arrangement 3, stress-free", "wanted": "its permittivity, stiffness and piezoelectric constants", "series": ["HfO2 with 2 Sr on cation sites and 2 anion vacancies, in a cell of 32 formula units, stress-free: the dopants' arrangement changes"], "method": "Plane-wave PAW DFT in our DFT code, at 0 K, in a neutral periodic cell of 32 formula units, Hf30Sr2O62, with a smooth cutoff centred at 570 eV (510 in HSE06). Structures were searched with the learned potential PET-MAD, and relaxed on the forces of r²SCAN+rVV10. The cations are in one fixed quasi-random arrangement. Vacancies and guest anions are on the lowest sites that a search of each stress-free phase found. The search for the tetragonal phase leans against forms in which Hf and Zr lose their eighth bond, so such a form can lie lower. The cell's edges are relaxed and its angles held, but for the monoclinic one. Values in r²SCAN, PBEsol, LDA and HSE06 are each relaxed again in that functional, on its own lattice. Gaps are between the last filled and the first empty level on four k-points that include Γ, after a search for lower electronic states. Optical permittivities and Born charges are by perturbation theory, on k-points that our DFT code refines. The ions' harmonic response, the stiffness and the Berry phases are by finite differences on the k-point (¼, ¼, ¼), and in HSE06 on those four points.", "definitions": "Permittivities are relative and at fixed strain, stiffnesses are at fixed field, and piezoelectric constants are the proper ones. All are those of one domain, with no part from moving walls, hopping defects or a change of phase. Axes 1, 2 and 3 are x, y and z, which lie along or near each cell's a, b and c. In the polar phase a is the long axis, and c points along the polarisation as counted from the fluorite structure. The tetragonal phase has a cell like the fluorite's, and its fourfold axis is that of its largest shift, which is usually a. d33f is along c, with the plane across it clamped. A mean is a third of the trace. The effective polar frequency is that at which one vibration with all the Born charges' strength would give the ions' part of the permittivity. The shifts are means along axis 3, for a field or a strain along it, and linearity is tested only there. Coordinations are Hoppe's effective ones.", "known_errors": ["Mean errors of r²SCAN+rVV10 against measurements at room temperature, with marks that were set beforehand: monoclinic and polar fluorites' static permittivity, 17% on 4 values (mark 25%); bulk yttria-stabilised zirconia's static permittivity, 21% on 4 values (mark 20%) and 44% on 1 change with doping, which misses; doped tetragonal and cubic films' static permittivity, 41% on 6 values (mark 25%), which misses; yttria-stabilised zirconia's optical permittivity, 9% on 1 value (mark 10%).", "For HfO2 and its alloys alone, the sizes were off by these amounts: static permittivity −31 to +145% (8 values).", "For ZrO2 and its alloys alone, the sizes were off by these amounts: static permittivity −11 to +27% (6 values); optical permittivity +9% (1 value).", "Laboratories differ by up to about half on these permittivities. Stiffnesses, piezoelectric constants, strained films and uncompensated vacancies weren't checked against measurements.", "Against denser k-meshes, in one or two doped cells, the semilocal permittivities, stiffnesses and e33 moved by 0.2% at most, and the shears' e by under 2%, but the one k-point splits tetragonal HfO2's two equal principal values by up to 6%.", "In 16 polar cells VASP, along our DFT code's patterns of shifts, differed on average by 2.9% in the ions' part of ε33, 3.7% in e33 and 0.6% in C33.", "In 3 doped hafnias, the standard deviation between two or three quasi-random arrangements was 0 to 2% in the monoclinic phase's mean static permittivity, 1 to 5% in the polar one's, 18 to 39% in the tetragonal one's and 7 to 43% in e33.", "In 5 doped zirconias, the standard deviation between two or three quasi-random arrangements was 0 to 1% in the monoclinic phase's mean static permittivity, 1 to 10% in the polar one's, 2 to 7% in the tetragonal one's and 3 to 32% in e33."], "doubts": ["Some of these results are doubtful; see the notes after them."], "phases": {"polar orthorhombic (Pca2₁)": {"mean_static_permittivity": {"r²SCAN+rVV10": 21.3, "r²SCAN": 22.1, "PBEsol": 22.6, "LDA": 21.3, "HSE06": 21.5}, "static_permittivity_11_22_33": {"r²SCAN+rVV10": [19.4, 21.3, 23.1], "r²SCAN": [20.1, 22.2, 24.0], "PBEsol": [20.6, 23.1, 24.2], "LDA": [19.5, 21.9, 22.7], "HSE06": [19.4, 21.5, 23.7]}, "mean_optical_permittivity": {"r²SCAN+rVV10": 4.62, "r²SCAN": 4.59, "PBEsol": 5.01, "LDA": 5.04, "HSE06": 4.31}, "e33_C_per_m2": {"r²SCAN+rVV10": -1.36, "r²SCAN": -1.25, "PBEsol": -1.3, "LDA": -1.43, "HSE06": -1.29}, "e31_C_per_m2": {"r²SCAN+rVV10": -1.41, "r²SCAN": -1.7, "PBEsol": -1.39, "LDA": -1.07, "HSE06": -1.76}, "e32_C_per_m2": {"r²SCAN+rVV10": -1.69, "r²SCAN": -1.7, "PBEsol": -1.63, "LDA": -1.58, "HSE06": -1.67}, "e15_C_per_m2": {"r²SCAN+rVV10": -0.25, "r²SCAN": -0.34, "PBEsol": -0.25, "LDA": -0.15, "HSE06": -0.37}, "e24_C_per_m2": {"r²SCAN+rVV10": 0.45, "r²SCAN": 0.43, "PBEsol": 0.48, "LDA": 0.53, "HSE06": 0.37}, "d33_pm_per_V": {"r²SCAN+rVV10": -2.1, "r²SCAN": -1.5, "PBEsol": -2.0, "LDA": -2.6, "HSE06": -1.6}, "d31_pm_per_V": {"r²SCAN+rVV10": -2.1, "r²SCAN": -3.5, "PBEsol": -2.3, "LDA": -0.7, "HSE06": -4.0}, "d32_pm_per_V": {"r²SCAN+rVV10": -3.4, "r²SCAN": -3.3, "PBEsol": -3.4, "LDA": -3.3, "HSE06": -3.0}, "d15_pm_per_V": {"r²SCAN+rVV10": -3.2, "r²SCAN": -4.7, "PBEsol": -3.5, "LDA": -1.9, "HSE06": -5.5}, "d24_pm_per_V": {"r²SCAN+rVV10": 5.2, "r²SCAN": 5.1, "PBEsol": 6.0, "LDA": 6.2, "HSE06": 4.4}, "d33f_pm_per_V": {"r²SCAN+rVV10": -3.8, "r²SCAN": -3.51, "PBEsol": -3.81, "LDA": -4.03, "HSE06": -3.63}, "C11_C22_C33_GPa": {"r²SCAN+rVV10": [366, 355, 359], "r²SCAN": [343, 354, 360], "PBEsol": [346, 341, 345], "LDA": [381, 358, 358], "HSE06": [333, 361, 365]}, "C23_C13_C12_GPa": {"r²SCAN+rVV10": [118, 110, 137], "r²SCAN": [117, 102, 127], "PBEsol": [115, 108, 132], "LDA": [122, 124, 151], "HSE06": [116, 96, 123]}, "C44_C55_C66_GPa": {"r²SCAN+rVV10": [87, 80, 110], "r²SCAN": [84, 73, 106], "PBEsol": [80, 74, 103], "LDA": [86, 83, 112], "HSE06": [85, 70, 105]}, "Hill_bulk_and_shear_moduli_GPa": {"r²SCAN+rVV10": [201, 102], "r²SCAN": [194, 98], "PBEsol": [193, 95], "LDA": [210, 101], "HSE06": [191, 98]}, "gap_eV": {"r²SCAN+rVV10": 4.15, "r²SCAN": 4.2, "PBEsol": 3.66, "LDA": 3.62, "HSE06": 5.27}, "lattice_constants_A": {"r²SCAN+rVV10": [5.26, 5.03, 5.087], "r²SCAN": [5.276, 5.045, 5.104], "PBEsol": [5.256, 5.032, 5.087], "LDA": [5.208, 4.99, 5.041], "HSE06": [5.275, 5.051, 5.107]}, "what_explains_them_in_r²SCAN+rVV10": {"volume_per_cation_site_A3": 33.65, "density_g_per_cm3": 10.058, "by_element": {"Sr": {"coordination": 6.2, "bond_A": 2.44, "bader_charge_e": 1.59, "mean_born_charge_e": 2.65, "shift_against_O_pm_per_MV_per_cm": 0.81, "shift_against_O_pm_per_percent_of_strain": -2.53}, "Hf": {"coordination": 6.5, "bond_A": 2.123, "bader_charge_e": 2.72, "mean_born_charge_e": 5.13, "shift_against_O_pm_per_MV_per_cm": 0.8, "shift_against_O_pm_per_percent_of_strain": -0.97}, "O": {"coordination": 3.3, "bond_A": 2.126, "bader_charge_e": -1.37, "mean_born_charge_e": -2.57}}, "largest_shear_stress_that_the_held_shape_leaves_GPa": 0.2, "anions'_mean_polar_shift_A": 0.278, "vacancies'_and_guest_anions'_sites": [{"what": "anion vacancy", "bonded_sites": ["Hf", "Hf", "Sr"], "nearest_dopant_A": 2.0, "nearest_vacancy_A": 7.2}, {"what": "anion vacancy", "bonded_sites": ["Hf", "Hf", "Sr"], "nearest_dopant_A": 2.0, "nearest_vacancy_A": 7.2}], "effective_polar_frequency_per_cm": 298, "ions'_part_of_the_permittivity_33": {"linear": 18.6, "between fields of ±1 MV/cm": 18.6}, "with_the_ions_clamped": {"e33_C_per_m2": 0.53, "C33_GPa": 425}, "ions'_part_of_e33_C_per_m2": {"linear": -1.88, "between strains of ±0.5%": -1.88}}, "second_code": {"method": "VASP 6.6.1, in r²SCAN+rVV10 at 600 eV on a shifted 2×2×2 k-mesh, from its own forces, stresses and Berry phases at our DFT code's structure, with the ions free only along our DFT code's patterns of shifts", "ions'_part_of_the_permittivity_33": {"our DFT code": 18.56, "VASP": 18.08}, "e33_C_per_m2": {"our DFT code": -1.36, "VASP": -1.39}, "C33_GPa": {"our DFT code": 359, "VASP": 362}}}, "tetragonal (P4₂/nmc)": {"mean_static_permittivity": {"r²SCAN+rVV10": 33.4, "r²SCAN": 29.9, "PBEsol": 32.3, "LDA": 35.0, "HSE06": 28.7}, "static_permittivity's_principal_values": {"r²SCAN+rVV10": [26.3, 29.1, 44.8], "r²SCAN": [27.0, 30.1, 32.7], "PBEsol": [29.5, 30.4, 37.1], "LDA": [26.8, 32.2, 46.1], "HSE06": [27.2, 28.6, 30.2]}, "mean_optical_permittivity": {"r²SCAN+rVV10": 4.63, "r²SCAN": 4.61, "PBEsol": 5.03, "LDA": 5.05, "HSE06": 4.33}, "Hill_bulk_and_shear_moduli_GPa": {"r²SCAN+rVV10": [211, 78]}, "gap_eV": {"r²SCAN+rVV10": 4.76, "r²SCAN": 4.78, "PBEsol": 4.2, "LDA": 4.2, "HSE06": 5.93}, "lattice_constants_A": {"r²SCAN+rVV10": [5.152, 5.091, 5.108], "r²SCAN": [5.171, 5.103, 5.121], "PBEsol": [5.149, 5.089, 5.106], "LDA": [5.095, 5.049, 5.061], "HSE06": [5.17, 5.103, 5.121]}, "share_of_Hf_and_Zr_with_eight_bonds_of_those_that_vacancies_allow": {"r²SCAN+rVV10": 0.36, "r²SCAN": 0.27, "PBEsol": 0.31, "LDA": 0.4, "HSE06": 0.31}, "what_explains_them_in_r²SCAN+rVV10": {"volume_per_cation_site_A3": 33.5, "density_g_per_cm3": 10.103, "by_element": {"Sr": {"coordination": 7.1, "bond_A": 2.487, "bader_charge_e": 1.6, "mean_born_charge_e": 2.6, "shift_against_O_pm_per_MV_per_cm": 0.34}, "Hf": {"coordination": 6.7, "bond_A": 2.133, "bader_charge_e": 2.73, "mean_born_charge_e": 5.19, "shift_against_O_pm_per_MV_per_cm": 1.22}, "O": {"coordination": 3.4, "bond_A": 2.139, "bader_charge_e": -1.37, "mean_born_charge_e": -2.59}}, "largest_shear_stress_that_the_held_shape_leaves_GPa": 1.2, "anions'_mean_tetragonal_shift_along_a_b_c_A": [0.21, 0.07, 0.04], "vacancies'_and_guest_anions'_sites": [{"what": "anion vacancy", "bonded_sites": ["Hf", "Hf", "Hf", "Sr"], "nearest_dopant_A": 2.1, "nearest_vacancy_A": 3.3}, {"what": "anion vacancy", "bonded_sites": ["Hf", "Hf", "Hf", "Sr"], "nearest_dopant_A": 2.1, "nearest_vacancy_A": 3.3}], "effective_polar_frequency_per_cm": 228, "ions'_part_of_the_permittivity_33": {"linear": 28.8, "between fields of ±1 MV/cm": 28.1}}}, "monoclinic (P2₁/c)": {"mean_static_permittivity": {"r²SCAN+rVV10": 17.5, "r²SCAN": 18.0, "PBEsol": 18.4, "LDA": 17.4, "HSE06": 17.3}, "static_permittivity's_principal_values": {"r²SCAN+rVV10": [14.9, 18.4, 19.3], "r²SCAN": [15.3, 18.8, 19.9], "PBEsol": [15.6, 19.3, 20.3], "LDA": [14.7, 18.3, 19.3], "HSE06": [15.1, 18.0, 19.0]}, "mean_optical_permittivity": {"r²SCAN+rVV10": 4.47, "r²SCAN": 4.44, "PBEsol": 4.83, "LDA": 4.87, "HSE06": 4.16}, "Hill_bulk_and_shear_moduli_GPa": {"r²SCAN+rVV10": [184, 90]}, "gap_eV": {"r²SCAN+rVV10": 3.92, "r²SCAN": 3.99, "PBEsol": 3.54, "LDA": 3.47, "HSE06": 5.1}, "lattice_constants_A": {"r²SCAN+rVV10": [5.3, 5.127, 5.188], "r²SCAN": [5.326, 5.148, 5.191], "PBEsol": [5.303, 5.132, 5.186], "LDA": [5.247, 5.084, 5.148], "HSE06": [5.331, 5.16, 5.187]}, "what_explains_them_in_r²SCAN+rVV10": {"angles_deg": [90.0, 90.0, 98.6], "volume_per_cation_site_A3": 34.84, "density_g_per_cm3": 9.713, "by_element": {"Sr": {"coordination": 5.7, "bond_A": 2.381, "bader_charge_e": 1.59, "mean_born_charge_e": 2.64, "shift_against_O_pm_per_MV_per_cm": 0.73}, "Hf": {"coordination": 6.5, "bond_A": 2.121, "bader_charge_e": 2.71, "mean_born_charge_e": 5.07, "shift_against_O_pm_per_MV_per_cm": 0.53}, "O": {"coordination": 3.3, "bond_A": 2.126, "bader_charge_e": -1.36, "mean_born_charge_e": -2.54}}, "largest_shear_stress_that_the_held_shape_leaves_GPa": 0.6, "vacancies'_and_guest_anions'_sites": [{"what": "anion vacancy", "bonded_sites": ["Hf", "Hf", "Sr"], "nearest_dopant_A": 2.0, "nearest_vacancy_A": 7.5}, {"what": "anion vacancy", "bonded_sites": ["Hf", "Hf", "Sr"], "nearest_dopant_A": 2.1, "nearest_vacancy_A": 7.5}], "effective_polar_frequency_per_cm": 331, "ions'_part_of_the_permittivity_33": {"linear": 13.8, "between fields of ±1 MV/cm": 13.8}}}}, "changes": {"from": "HfO2 with Sr on 6.25% of the cation sites and compensating vacancies on 3.12% of the O sites, stress-free", "the polar phase's mean static permittivity": {"r²SCAN+rVV10": 0.1, "r²SCAN": 0.1, "PBEsol": 0.1, "LDA": 0.1, "HSE06": 0.2, "methods_agree_on_the_sign": "too close to tell"}, "the polar phase's e33, in C/m²": {"r²SCAN+rVV10": 0.04, "r²SCAN": 0.01, "PBEsol": 0.0, "LDA": 0.04, "HSE06": -0.06, "methods_agree_on_the_sign": "no"}, "the polar phase's d33 with its plane clamped, in pm/V": {"r²SCAN+rVV10": 0.07, "r²SCAN": -0.04, "PBEsol": -0.06, "LDA": 0.03, "HSE06": -0.29, "methods_agree_on_the_sign": "no"}, "the tetragonal phase's mean static permittivity": {"r²SCAN+rVV10": -0.2, "r²SCAN": 0.0, "PBEsol": -0.1, "LDA": -0.3, "HSE06": 0.0, "methods_agree_on_the_sign": "too close to tell", "note": "In at least one method the other case's tetragonal cell is far from its pure phase."}, "the monoclinic phase's mean static permittivity": {"r²SCAN+rVV10": -0.1, "r²SCAN": -0.1, "PBEsol": -0.2, "LDA": -1.0, "HSE06": -0.2, "methods_agree_on_the_sign": "too close to tell"}}, "r²SCAN+rVV10_structure_of_the_polar_phase": {"cell_A": [[10.519, 0.0, 0.0], [0.0, 10.061, 0.0], [0.0, 0.0, 10.174]], "fractional_positions": {"Sr": "0.9970 0.0153 0.0043; 0.7474 0.7374 0.5017", "Hf": "0.9822 0.9930 0.5010; 0.0115 0.7648 0.7590; 0.0116 0.7625 0.2538; 0.9833 0.4871 0.9968; 0.0041 0.4925 0.4928; 0.0145 0.2639 0.7406; 0.0087 0.2661 0.2660; 0.7659 0.9902 0.7482; 0.7638 0.9869 0.2514; 0.7362 0.7618 0.0017; 0.7602 0.4812 0.7703; 0.7630 0.4894 0.2429; 0.7245 0.2513 0.0022; 0.7258 0.2585 0.4942; 0.4827 0.9864 0.9993; 0.4854 0.9852 0.5018; 0.5171 0.7600 0.7485; 0.5164 0.7614 0.2485; 0.4830 0.4969 0.9982; 0.4776 0.4940 0.4967; 0.5154 0.2565 0.7454; 0.5117 0.2580 0.2499; 0.2641 0.9865 0.7539; 0.2642 0.9881 0.2543; 0.2324 0.7581 0.0002; 0.2293 0.7623 0.5023; 0.2659 0.4964 0.7468; 0.2654 0.4935 0.2454; 0.2503 0.2623 0.9859; 0.2392 0.2527 0.4959", "O": "0.8627 0.8548 0.8741; 0.8911 0.8696 0.6336; 0.8785 0.8691 0.3732; 0.8700 0.8386 0.1326; 0.9288 0.5894 0.8233; 0.9167 0.5971 0.3395; 0.8110 0.5785 0.0595; 0.8652 0.3462 0.8791; 0.8855 0.3998 0.6262; 0.8698 0.3563 0.3812; 0.8865 0.3506 0.1279; 0.9241 0.1023 0.7924; 0.8128 0.0961 0.5587; 0.9355 0.0916 0.3039; 0.7991 0.0939 0.0784; 0.6162 0.8938 0.8791; 0.6204 0.9073 0.6323; 0.6118 0.8971 0.3705; 0.6285 0.8967 0.1243; 0.6869 0.6608 0.8059; 0.5507 0.6527 0.5761; 0.6729 0.6525 0.2904; 0.5606 0.6658 0.0573; 0.6128 0.3945 0.8763; 0.6400 0.3975 0.6267; 0.6136 0.3987 0.3745; 0.6302 0.3918 0.1244; 0.6755 0.1592 0.8210; 0.5606 0.1644 0.5655; 0.6790 0.1634 0.3183; 0.5505 0.1612 0.0685; 0.3685 0.8543 0.8771; 0.3770 0.8533 0.6279; 0.3645 0.8519 0.3786; 0.3824 0.8579 0.1254; 0.4300 0.5923 0.8206; 0.3049 0.5894 0.5673; 0.4236 0.5906 0.3160; 0.3115 0.5856 0.0681; 0.3701 0.3588 0.8672; 0.3861 0.3569 0.6202; 0.3628 0.3548 0.3685; 0.3834 0.3577 0.1205; 0.4231 0.0966 0.8261; 0.3141 0.0895 0.5748; 0.4277 0.0912 0.3210; 0.2903 0.0873 0.0693; 0.1272 0.8857 0.8728; 0.1313 0.8975 0.6260; 0.1187 0.8962 0.3793; 0.1395 0.8756 0.1369; 0.1781 0.6547 0.8232; 0.0471 0.6637 0.5768; 0.1713 0.6507 0.3331; 0.0674 0.6417 0.0836; 0.1188 0.3949 0.8710; 0.1412 0.3924 0.6196; 0.1217 0.3971 0.3694; 0.1281 0.3519 0.1171; 0.1687 0.1550 0.8287; 0.0605 0.1730 0.5575; 0.1778 0.1575 0.3183"}}, "notes_on_the_results": {"doubts": ["In every method the tetragonal cell has distorted with the cell's own period, and only 27 to 40% of the Hf and Zr that could have eight bonds keep them. That can halve its permittivity."]}, "run_times": ["one phase's search with PET-MAD, and its r²SCAN+rVV10 relaxations in our DFT code, 3 runs (94 atoms): 1,805 to 1,970 s each on 4 vCPUs (AMD EPYC).", "one phase's search with PET-MAD, and its r²SCAN+rVV10 relaxations in our DFT code, 3 runs (94 atoms): 2,023 to 4,367 s each on 8 vCPUs (AMD EPYC, Intel Xeon).", "r²SCAN+rVV10 relaxations and responses to fields and strains, for 3 phases, in our DFT code (94 atoms): 5,255 s on 16 vCPUs (Intel Xeon).", "the phases relaxed again in r²SCAN, in our DFT code, with steps from PET-MAD (94 atoms): 181 s on 8 vCPUs (AMD EPYC).", "r²SCAN relaxations and responses to fields and strains, for 3 phases, in our DFT code (94 atoms): 1,953 s on 16 vCPUs (AMD EPYC).", "the phases relaxed again in PBEsol, in our DFT code, with steps from PET-MAD (94 atoms): 185 s on 8 vCPUs (AMD EPYC).", "PBEsol relaxations and responses to fields and strains, for 3 phases, in our DFT code (94 atoms): 1,678 s on 16 vCPUs (Intel Xeon).", "the phases relaxed again in LDA, in our DFT code, with steps from PET-MAD (94 atoms): 263 s on 8 vCPUs (AMD EPYC).", "LDA relaxations and responses to fields and strains, for 3 phases, in our DFT code (94 atoms): 1,243 s on 16 vCPUs (AMD EPYC).", "HSE06 relaxations and responses to fields and strains, for 3 phases, in our DFT code (94 atoms): 498 s on one H100."]}